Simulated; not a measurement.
{"formula": "Li2(BH4)(NH2)", "space_group": "R-3", "property": "Bader charges", "method": {"name": "r²SCAN, with Bader's analysis of the density", "program": "our DFT code", "known_error": "In our tests on over 100 crystals, our DFT code's and VASP's mean charges of an element differed by 0.01 e in the median, and by about 0.3 e at most, in perchlorates, where our DFT code's match a calculation with all the electrons."}, "notes": ["Sites are numbered by element in the order of the structure's list, and are given only where an element's atoms differ by 0.05 e or more.", "A Bader charge is not an oxidation state: in a salt it's usually smaller, and in an alloy it also counts how the atoms share the space.", "Our own script averages the atoms' charges, and gives any maximum of the density on a bond between two like atoms of a non-metal or metalloid to those atoms.", "The remaining notes are on the crystal's structure and ground state.", "The gap in r²SCAN is typically 20 to 30% too narrow, by our tests."], "values": {"mean_charges_e": {"Li": 0.89, "B": 1.78, "N": -1.53, "H": -0.34}, "charges_of_unlike_sites_e": {"H1": -0.67, "H2": -0.66, "H3": -0.67, "H4": 0.32, "H5": -0.68, "H6": 0.33}, "mean_basin_volumes_Å3": {"Li": 3.3, "B": 3.6, "N": 19.6, "H": 8.6}}, "structure": {"cell": {"a": 14.282, "c": 8.998}, "sites": [["Li", "18f", 0.0316, 0.1483, 0.0831], ["Li", "18f", 0.0455, 0.6045, 0.8872], ["B", "18f", 0.0094, 0.4198, 0.844], ["N", "18f", 0.0292, 0.1566, 0.8537], ["H", "18f", 0.0082, 0.7249, 0.8898], ["H", "18f", 0.0096, 0.5253, 0.2412], ["H", "18f", 0.0141, 0.7568, 0.4412], ["H", "18f", 0.0366, 0.1309, 0.7508], ["H", "18f", 0.0679, 0.4745, 0.946], ["H", "18f", 0.0892, 0.2357, 0.8526]], "relaxed_in": "r²SCAN", "starting_structure": "a calculated one from the Materials Project"}, "ground_state": {"method": "r²SCAN", "program": "our DFT code", "energy_above_hull_meV_per_atom": 17, "magnetic_order": "none"}, "notes_on_the_results": {"notes": ["The basins leave out 7% of the cell, where the density is under 0.001 electrons per bohr³."]}, "run_times": {"this_property": ["Our DFT code, r²SCAN single point with Bader charges (60 atoms, 80 k-points): 14 s on 16 vCPUs (AMD EPYC)."]}}